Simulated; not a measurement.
{"formula": "SiC", "space_group": "P6_3mc", "property": "surface energy and band edges", "of": {"face": "(1 0 -1 0)", "termination": "half a plane of Si2C2, with Si3C3 at 0.89 Å beneath it as cut"}, "method": {"name": "r²SCAN on a slab, with HSE06 for the band edges that are marked so", "program": "dft", "known_error": "In our tests on ten faces, ionisation energies were on average 0.4 eV off in HSE06 and 0.8 in r²SCAN, and up to 1.1 and 1.7 too low (MgO), and seven faces' affinities 0.3 and 0.4 eV off on average, and up to 0.9 and 1.2; the surface energy is untested."}, "notes": ["The band edges given are the crystal's own.", "Broken Si–C bonds may be left dangling, and a face that rebonds can have a far lower energy and other band edges.", "The surface stress is rough: in our test on one face of a metal, it went from 0.8 to 1.9 N/m with the mesh and the thickness.", "The cut leaves half of one plane on each side, and a face that ends in a whole plane can have very different values.", "The cut breaks 16.1 Si–C (1.88 to 1.89 Å) bonds per nm², for the two new faces together.", "The slab is bare and stoichiometric. A learned potential (PET-OMat) chose its cut and starting positions, from which r²SCAN relaxed it, with its middle held. A reconstruction may have been missed.", "The remaining notes are on the crystal's structure and ground state.", "The gap in r²SCAN is typically 20 to 30% too narrow, by our tests."], "caution": "Some of these results are doubtful; see the notes after them.", "values": {"surface_energy_J_per_m2": 3.68, "ionisation_energy_eV": 6.07, "electron_affinity_eV": 3.93, "ionisation_energy_hse06_eV": 6.42, "electron_affinity_hse06_eV": 3.76, "work_function_eV": 4.85, "gap_at_face_eV": 0.0, "tensile_surface_stress_averaged_over_directions_N_per_m": 3.1, "outer_atoms_move_out_from_slab_middle_A": {"Si": -0.12, "C": -0.8}}, "measured": ["Measured on SiC (4H, P63mc): electron affinity 3.17 eV.", "Measured on SiC (6H, P63mc): electron affinity 3.8 eV.", "Measured on SiC (α (hexagonal), P63mc): electron affinity 3.3 eV.", "Measured on SiC (phase not stated): ionisation energy 6.5 eV (approximate value).", "Measured on SiC (cubic, F-43m): ionisation energy 7 eV (photoemission threshold).", "Measured on SiC (phase not stated): mean surface energy 2.8 J/m² (ceramic).", "Measured on SiC (hexagonal, P63mc): mean surface energy 3 J/m².", "Measured on SiC (4H, P63mc): work function 4.5 eV.", "Measured on SiC (phase not stated): work function 3.5 eV (apparent (Richardson) work function, thermionic emission).", "Measured on SiC (phase not stated): work function 3.5 eV (thermionic emission)."], "structure": {"cell": {"a": 3.079, "c": 20.137}, "sites": [["Si", "2a", 0, 0, 0], ["Si", "2b", "1/3", "2/3", 0.1249], ["Si", "2b", "1/3", "2/3", 0.3751], ["Si", "2b", "1/3", "2/3", 0.75], ["C", "2a", 0, 0, 0.0938], ["C", "2b", "1/3", "2/3", 0.2186], ["C", "2b", "1/3", "2/3", 0.4688], ["C", "2b", "1/3", "2/3", 0.844]], "relaxed_in": "r²SCAN", "starting_structure": "a measured one from the Crystallography Open Database", "slab": {"atoms": 96, "thickness_A": 16.0, "surface_cell": {"a": 3.08, "b": 20.14, "gamma": 90.0}}}, "ground_state": {"method": "r²SCAN", "program": "dft", "energy_above_hull_meV_per_atom": 0, "magnetic_order": "none"}, "notes_on_the_results": {"notes": ["Relaxing forms new C–C bonds of 1.56 Å.", "It moves C atoms by up to 1.2 Å, so the values are of a face that has rearranged, and may no longer end as it was cut.", "The face has states of its own at the Fermi level. Moments or a larger reconstruction could open a gap and lower the energy.", "HSE06 was run on a mesh that is coarse for a slab with no gap, so its band edges are less sure.", "Another cut of this face gives 3.85 J/m².", "The remaining notes are on the crystal's structure and ground state.", "One structure of this formula that might lie lower, SiC (a second form in space group R3m, with 98 atoms in its primitive cell), went uncalculated, so the energy above the hull may be too low."]}, "run_times": {"this_property": ["The learned potential PET-OMat, first guess at the structure, which DFT may not use (16 atoms): 11 s on 4 vCPUs (Intel Xeon).", "The learned potential PET-OMat, screening and relaxations of candidate slabs, 5 runs: from 22 s (at most 128 atoms, 1 face) to 6.7 min (at most 128 atoms, 13 faces) on 16 vCPUs, summing to 13 min.", "r²SCAN relaxation in a fixed cell, 10 runs (cell with vacuum): from 25 s (64 atoms, 6 k-points, 9 steps) to 2.3 min (96 atoms, 24 k-points, 7 steps) on 16 vCPUs (AMD EPYC), summing to 14 min.", "r²SCAN relaxation in a fixed cell (64 atoms, 6 k-points, cell with vacuum, 9 steps): 1.8 min on 4 vCPUs (Intel Xeon Platinum 8488C).", "r²SCAN single point, 16 runs (cell with vacuum): from 16 s (64 atoms, 7 k-points) to 3.2 min (96 atoms, 54 k-points) on 16 vCPUs, summing to 19 min.", "r²SCAN single point, 8 runs: from 5 s (16 atoms, 98 k-points) to 2.3 min (16 atoms, 1,350 k-points) on 4 vCPUs, summing to 6.1 min.", "r²SCAN single point with band energies (176 atoms, 12 k-points, bands at 13 k-points, cell with vacuum): 3.0 min on 16 vCPUs (AMD EPYC).", "r²SCAN single point with band energies, 2 runs (16 atoms, bands at 1 k-point): 5 s (49 k-points) and 8 s (128 k-points) on 4 vCPUs (AMD EPYC).", "HSE06 single point (16 atoms, 128 k-points): 17 s on 16 vCPUs (Intel Xeon).", "HSE06 single point, 4 runs (cell with vacuum): from 9.8 min (64 atoms, 7 k-points) to 35 min (112 atoms, 4 k-points) on 16 vCPUs (AMD EPYC), summing to 96 min.", "Together these used 39 vCPU-hours.", "These runs were for 6 cuts of its faces together."]}}